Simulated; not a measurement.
{"step": "CH3CH* → CH3* + CH*", "face": "IrSi(011)", "about": "Part of a network of reactions for the thermal atomic layer deposition of IrSi on itself. The slab was cut from the crystal at rev-vdW-DF2's lattice (a = 5.556, b = 3.295, c = 6.265 Å), and is 7.4 Å thick, with its lowest 50% of atoms held and Si outermost. In rev-vdW-DF2 it had the lowest surface energy, by only 1 to 3%, of 38 endings of 9 low-index faces that aren't polar, each in its smallest cell, at chemical potentials midway between those of the film's equilibria with its two neighbouring solids. In rev-vdW-DF2's tests of this slab with Cl, CO and an adatom, a finer k-mesh than the energies' moved an energy of adsorption by up to 0.03 eV (1.6%), and more held layers by 0.07 eV (4.1%), where the percentages are of those energies' mean size.", "method": "Plane-wave PAW DFT in our DFT code. rev-vdW-DF2 made the structures and vibrations, from starts that learned potentials proposed, and r²SCAN+rVV10, optB88-vdW and RPBE are single points on those structures. optB88-vdW is close kin to rev-vdW-DF2, so their agreement shows little, and RPBE has no dispersion, so it binds large fragments too weakly. A star marks what is adsorbed. Each fragment is alone in its cell on a clean face, where a film that grows is crowded and rough. Energies are electronic, with no zero-point energy unless they say so. The slab is Ir48Si48, with its lowest 48 atoms held, in a cell of 1.57 nm² by 25 Å, with a dipole correction. Its k-mesh is 2×2 shifted for structures and 2×2 shifted for energies, which are extrapolated from a Gaussian smearing of 0.2 eV. Each energy had a search for lower electronic states. rev-vdW-DF2's also tested for a magnet, and the other methods have spin only where it found one. Wavenumbers are with the slab held still, so by the reduced mass the stretch of a bond to one of its atoms is too low, by up to about half where that atom is much the lighter. Reactants and products are each at their lowest found, and apart, from runs that aren't among those timed here. Atoms count as bonded within 1.22 times the sum of their covalent radii plus 0.1 Å, and hollows of different stacking aren't told apart.", "search": "The learned potential PET-MAD began 18 scans and 40 guesses with the bonds half made, and refined the lowest, which it also tried at 24 other places. Another learned potential climbed from 32 copies of the lowest tops. DFT tried 4 of the lowest paths, and a lower one may exist. Moves between sites and conformers are taken to be faster than the step. One calculator jumped between all these structures, which is the likely cause of any warning on its trajectory's energy.", "known_errors": ["Against 15 barriers of small molecules on Ru, Rh, Ir and NiAl, derived from measurements (three are those of functionals that match molecular beams, one of them RPBE), the mean absolute error was 0.41 eV (46% of the mean size) in rev-vdW-DF2, 0.50 (55%) in r²SCAN+rVV10, 0.35 (39%) in optB88-vdW and 0.16 (18%) in RPBE. On average rev-vdW-DF2 put the 7 from the gas 0.56 eV (77%) too low, the 5 splittings on the surface 0.29 eV (31%) too low and the 3 recombinations 0.28 eV (22%) too high. In rev-vdW-DF2, 29 differences between them of over 0.2 eV (0.87 on average) were 58% off, and 86% had the right sign. So rev-vdW-DF2 missed our pass mark (0.2 eV and 25%, with differences under 50% off and 85% right in sign). RPBE met it. Trends between faces are barely tested. No measured case had a halogen, a precursor or a large ligand, or was on Mo or a silicide.", "A random 162 steps were searched again on PET-MAD alone, about three times as hard and from another seed. In rev-vdW-DF2 its top was over 0.1 eV lower (about 14% of a typical barrier) in 24, and that much higher in 11. Only 10 of the lower ones were converged saddles that lead to the products, and those were at most 0.5 eV lower.", "As a test of the program alone, VASP made r²SCAN+rVV10 single points on the same structures for 1099 steps of smaller fragments without spin. Its barriers differed from our DFT code's by a mean 0.004 eV (0.6% of their mean size), and by at most 0.03."], "outcome": "The top is a saddle that was converged on DFT's forces, with a negative curvature along its mode. DFT relaxations from its two sides gave the structures before and after it. Those could stop at 0.05 eV/Å, so either may be a shelf and no true minimum.", "top_above_the_reactants_eV": {"rev-vdW-DF2": 1.93, "r²SCAN+rVV10": 2.14, "optB88-vdW": 1.89, "RPBE": 1.91, "range": "0.25 eV, 13% of their mean size (0.25 eV without RPBE)"}, "reaction_energy_eV": {"rev-vdW-DF2": 0.36, "r²SCAN+rVV10": 0.36, "optB88-vdW": 0.33, "RPBE": 0.35, "range": "0.03 eV, 9% of their mean size (0.03 eV without RPBE)", "signs": "agree"}, "rates": {"about": "By transition-state theory, at kT/h over the highest in free energy of the top and the two sides, with no tunnelling, diffusion or count of equivalent paths. Where two fragments meet, a constant is per site, and is to be multiplied by both coverages. The adsorbate's atoms vibrate harmonically on a rigid slab, with imaginary modes and those under 50 cm⁻¹ raised to that, which understates the entropy of what is loosely bound.", "°C": [200, 300, 400], "forward": {"rev-vdW-DF2_zero_point_change_to_the_top_eV": -0.11, "rev-vdW-DF2_prefactor_over_the_top_at_300_°C_per_s": "2.4e+13", "log10_rate_constant_per_s": {"rev-vdW-DF2": [-6.0, -2.6, -0.1], "r²SCAN+rVV10": [-8.3, -4.4, -1.7], "optB88-vdW": [-5.6, -2.2, 0.2], "RPBE": [-5.8, -2.4, 0.0], "range": [2.7, 2.2, 1.9], "range_without_RPBE": [2.7, 2.2, 1.9]}}, "backward": {"rev-vdW-DF2_zero_point_change_to_the_top_eV": -0.02, "rev-vdW-DF2_prefactor_over_the_top_at_300_°C_per_s": "8.5e+12", "log10_rate_constant_per_s": {"rev-vdW-DF2": [-3.6, -0.7, 1.4], "r²SCAN+rVV10": [-5.8, -2.5, -0.2], "optB88-vdW": [-3.5, -0.6, 1.4], "RPBE": [-3.5, -0.6, 1.4], "range": [2.3, 1.9, 1.6], "range_without_RPBE": [2.3, 1.9, 1.6]}}}, "in_rev-vdW-DF2": {"apart": {"CH3CH*": "C to 1 Ir and 1 Si", "CH3*": "C to 1 Si", "CH*": "C to 2 Ir and 1 Si"}, "along_the_path": {"before": {"eV_against_the_top_on_the_structures_mesh": -1.71, "parting_C1–C3_Å": 1.51, "bonded": "C to 2 Ir"}, "top": {"eV_against_the_top_on_the_structures_mesh": 0.0, "parting_C1–C3_Å": 1.99, "bonded": "C to 2 Ir; C to 1 Si"}, "after": {"eV_against_the_top_on_the_structures_mesh": -1.48, "parting_C1–C3_Å": 3.21, "bonded": "C to 2 Ir; C to 1 Si"}}, "at_the_top": {"bonds_to_the_slab_Å": {"C1–Ir(s)": [2.04, 2.05], "C3–Si(s)": [2.15]}, "own_bonds_Å": {"C1–H2": 1.09, "C3–H4": 1.1, "C3–H5": 1.12, "C3–H6": 1.1}, "bader_charge_e": -0.51, "bader_charges_e": {"C1": -0.29, "H2": 0.07, "C3": -0.45, "H4": 0.04, "H5": 0.05, "H6": 0.08}, "work_function_eV": {"clean": 4.95, "with_it": 4.62}, "d_band_centre_of_the_bonded_atoms_when_clean_eV": -2.11, "largest_move_of_a_slab_atom_Å": 0.36, "wavenumbers_cm-1": "529i 41 154 250 340 438 517 730 797 809 1092 1197 1364 1382 2809 2983 3029 3070", "structure_Å": "C1 0.00 0.00 0.87; H2 0.42 0.53 1.73; C3 -0.07 -1.63 2.01; H4 0.59 -1.24 2.78; H5 0.01 -2.74 2.09; H6 -1.14 -1.46 2.22; Ir(s) 1.03 -0.06 -0.88; Ir(s) -1.47 0.90 -0.25; Si(s) 0.73 -2.25 0.12"}}, "run_times": ["a search for a fragment's poses with the learned potential PET-MAD (102 atoms): 132 s on 16 vCPUs (AMD EPYC).", "a search for a step's saddles with the learned potential PET-MAD (102 atoms): 943 s on 16 vCPUs (AMD EPYC).", "rev-vdW-DF2 search for a saddle and its ends in our DFT code, with the learned potential PET-MAD choosing the steps, 2 runs (102 atoms): 466 to 1,150 s each on 16 vCPUs (AMD EPYC).", "rev-vdW-DF2 relaxation of a slab in our DFT code (96 atoms): 55 s on 16 vCPUs (AMD EPYC).", "rev-vdW-DF2 single point on a slab in our DFT code, with a search for lower electronic states, 3 runs (96 to 102 atoms): 29 to 266 s each on 16 vCPUs (AMD EPYC).", "r²SCAN+rVV10 single point on a slab in our DFT code, with a search for lower electronic states, 2 runs (96 to 102 atoms): 116 to 145 s each on 16 vCPUs (AMD EPYC).", "optB88-vdW single point on a slab in our DFT code, with a search for lower electronic states, 2 runs (96 to 102 atoms): 31 to 42 s each on 16 vCPUs (AMD EPYC).", "RPBE single point on a slab in our DFT code, with a search for lower electronic states, 2 runs (96 to 102 atoms): 21 to 116 s each on 16 vCPUs (AMD EPYC, Intel Xeon).", "searches for saddles and their ends with a learned potential, and not DFT (102 atoms): 24 s on one shared H100.", "rev-vdW-DF2 force constants of an adsorbate by finite differences in our DFT code (102 atoms): 691 s on 16 vCPUs (AMD EPYC)."]}